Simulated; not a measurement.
{"what": "The passage of one Y atom through graphene with a four-atom hole (one C and its three neighbours) whose 6 rim atoms each carry one H.", "series": ["Metals through graphene with a four-atom hole (one C and its three neighbours) whose 6 rim atoms each carry one H (the metal changes)", "Y through openings in graphene (the opening changes)"], "method": "Plane-wave PAW DFT in our DFT code, with a smooth cutoff about 510 eV, Gaussian smearing of 0.05 eV, a dipole correction and a search for lower electronic states at each minimum and top. Structures, and every value that names no other method, are from r²SCAN+rVV10 on a shifted 2×2 k-mesh, at its own lattice constant. The values of HSE06+rVV10, rev-vdW-DF2, RPBE are single points at those structures, and not their own minima or saddles. HSE06's rVV10 has our DFT code's own fitted damping. RPBE has no dispersion. Each value under energies includes the change that r²SCAN+rVV10 gave on a shifted 4×4 k-mesh. The periodic cell is neutral, with one guest, and the sheet free-standing, with no substrate, metal film or field. Energies are static, with no zero-point or thermal terms, and with collinear spin and no spin–orbit coupling.", "search": "The learned potential PET-MAD-S 1.6 proposed the structures: it dropped the atom on up to ten spots of each face (or of one, where they're alike) and put it at 16 random places in the sheet, all within 3.0 Å of the defect's middle, and relaxed 1 way through, of which 1 had its minima relaxed in DFT. The minima and tops given here were then relaxed in r²SCAN+rVV10, with every atom free and the cell fixed, the tops by a climbing elastic band. The atom was also dropped into the widest channel in r²SCAN+rVV10 itself. The path is the lowest over all those hops, which may be joined through copies by symmetry. Hops that looked far lower than the highest weren't climbed. No path was tried on which the atom stays behind in place of one of the sheet's, so a lower route may exist.", "lab_check": "The barriers are unchecked, as we found no measured one for a metal's passage through a known opening. Against related measurements, mostly on supported sheets or bulk crystals, r²SCAN+rVV10 missed two of our marks. Taking a top under the free atom's energy plus 0.3 eV as passable, it gave 4 of 5 reported outcomes (3 of them inferred with DFT's help), but not the only one that was blocked, Au at bilayer silica. For K on graphene it gave a binding 46% (0.46 eV) stronger, and a height just over 7% lower, than those on graphite, against marks of 25% and 7%. It met our marks on 6 bond lengths in graphene's holes (1.2% off on average; 4 are EXAFS fits of N-doped carbon powders) and on adatoms' sites and magnetism (5 of 6 right, but not Co's site).", "known_errors": "The search can miss a lower path or minimum. A second one, with other random starts and twice the effort, moved 5 of 58 random cases' barriers by over 0.1 eV: one down by 0.4 eV (53%), and four up by 8 to 14%. Another learned potential led DFT to a barrier over 0.1 eV lower in 2 of 27 (by 4 to 5%), and to such a deeper minimum in 1 of 28 (by 7% of its binding). Cells about twice as large moved 10 barriers by 0.05 eV on average (1.5% of their mean, but 45% of the smallest), and their binding energies by up to 7%, though the cases that depend most on the k-mesh weren't among them. In 4 cases VASP, on the same structures, differed by up to 0.02 eV in the barrier (at most 8%) and up to 0.13 eV in the binding energy (29% of that one).", "definitions": "A minimum counts if the guest has pulled none of the sheet's atoms from its place and lies within 3.8 Å of the defect's axis, or else only where no other was found. A landing is the lowest such one that an atom dropped from that side relaxed into, which can lie within the sheet, or at which the proposed paths stopped at over 0.5 Å from the middle on that side, if the way from there has the same top. A barrier is the path's top over that landing, so it leaves out the energy to get away again afterwards. The binding energy is the free atom's and the empty sheet's, less that of the deepest minimum that counts, which needn't lie on the path. A height is over the sheet's middle plane, as that lies about the atom. The solid metal is hcp Y.", "empty_sheet": {"cell": "C68H6", "unstrained_lattice_constant_A": 2.455, "faces_are_alike": true, "widest_straight_channel_radius_to_the_nuclei_A": 1.66, "buckling_A": 1.85, "cell_moment_muB": {"r²SCAN+rVV10": 2.0, "HSE06+rVV10": 2.0, "rev-vdW-DF2": 2.0, "RPBE": 2.0}, "work_function_of_the_upper_face_eV": 4.23, "about": "This is the lowest form that was found from starts near the plain cut. One whose atoms have hopped to other sites could be lower.", "largest_move_as_the_opening_relaxed_A": 1.59}, "free_atom_moment_muB": {"r²SCAN+rVV10": 1.0, "HSE06+rVV10": 1.0, "rev-vdW-DF2": 1.0, "RPBE": 1.0}, "outcome": "In r²SCAN+rVV10 the opening holds the atom 1.9 eV more tightly than the perfect sheet does, so getting away costs more than passing.", "energies": {"barrier_from_above_eV": {"r²SCAN+rVV10": 0.45, "HSE06+rVV10": 0.41, "rev-vdW-DF2": 0.47, "RPBE": 0.58}, "binding_energy_eV": {"r²SCAN+rVV10": 3.67, "HSE06+rVV10": 3.57, "rev-vdW-DF2": 3.59, "RPBE": 2.83}, "top_over_the_free_atom_eV": {"r²SCAN+rVV10": -3.22, "HSE06+rVV10": -3.16, "rev-vdW-DF2": -3.12, "RPBE": -2.24}, "deepest_minimum_over_the_solid_metal_eV": {"r²SCAN+rVV10": 0.67}, "top_over_the_solid_metal_eV": {"r²SCAN+rVV10": 1.11}, "deepest_minimum_over_an_adatom_on_the_perfect_sheet_eV": {"r²SCAN+rVV10": -1.92, "HSE06+rVV10": -1.88, "rev-vdW-DF2": -1.89, "RPBE": -1.88}, "top_over_an_adatom_on_the_perfect_sheet_eV": {"r²SCAN+rVV10": -1.47, "HSE06+rVV10": -1.47, "rev-vdW-DF2": -1.43, "RPBE": -1.29}}, "agreement": {"barrier_from_above": "The 4 functionals span 0.17 eV (38% of r²SCAN+rVV10's value), and agree on the sign.", "binding_energy": "The 4 functionals span 0.84 eV (23% of r²SCAN+rVV10's value), and agree on the sign.", "top_over_the_free_atom": "The 4 functionals span 0.98 eV (30% of r²SCAN+rVV10's value), and agree on the sign."}, "rates": {"about": "log₁₀ of the passages a second of an atom at the upper landing, by Arrhenius's law with an assumed, and not calculated, attempt frequency of 10¹³ per second. It leaves out getting away on the far side, and the atom's leaving by easier ways.", "at_100_C": {"r²SCAN+rVV10": 6.9, "HSE06+rVV10": 7.5, "rev-vdW-DF2": 6.7, "RPBE": 5.2, "spread_in_decades": 2.3}, "at_400_C": {"r²SCAN+rVV10": 9.6, "HSE06+rVV10": 9.9, "rev-vdW-DF2": 9.5, "RPBE": 8.7, "spread_in_decades": 1.3}}, "landing_from_above": {"height_A": 0.15, "nearest_neighbours_A": {"H": [2.28, 2.29, 2.33, 2.33], "C": [2.53, 2.54, 2.64, 2.65, 2.82, 2.84, 2.85]}, "guest_hirshfeld_moment_muB": 0.7, "guest_bader_charge_e": 1.52, "largest_move_of_a_sheet_atom_A": 1.83, "cell_moment_muB": {"r²SCAN+rVV10": 1.0, "HSE06+rVV10": 1.0, "rev-vdW-DF2": 1.0, "RPBE": 1.0}, "work_function_of_the_upper_face_eV": 3.94}, "top_of_the_path": {"height_A": -0.0, "nearest_neighbours_A": {"H": [2.18, 2.2, 2.27, 2.27], "C": [2.38, 2.4, 2.69, 2.76, 2.8, 2.85]}, "guest_hirshfeld_moment_muB": 0.68, "guest_bader_charge_e": 1.5, "largest_move_of_a_sheet_atom_A": 0.66, "cell_moment_muB": {"r²SCAN+rVV10": 1.0, "HSE06+rVV10": 1.0, "rev-vdW-DF2": 1.0, "RPBE": 1.0}, "work_function_of_the_upper_face_eV": 3.91, "energy_of_bending_the_sheet_alone_eV": 1.25}, "path": {"about": "From above to below, in r²SCAN+rVV10, without the finer mesh. Energies count from the landing from above, and the images' include the smearing's entropy.", "steps": [{"minimum_eV": 0.0, "height_A": 0.15, "nearest_neighbours_A": {"H": [2.28, 2.29, 2.33, 2.33], "C": [2.53, 2.54, 2.64, 2.65, 2.82, 2.84, 2.85]}}, {"hop": "climbed", "top_eV": 0.45, "images_height_A": [0.15, 0.19, -0.0, -0.16, -0.15], "images_eV": [0.0, 0.28, 0.45, 0.31, -0.01], "images_cell_moment_muB": [1.0, 1.0, 1.0, 1.0, 1.0]}, {"minimum_eV": 0.0, "height_A": -0.15, "nearest_neighbours_A": {"H": [2.28, 2.29, 2.33, 2.33], "C": [2.53, 2.54, 2.64, 2.65, 2.82, 2.84, 2.85]}}], "crosses_this_far_from_the_axis_A": 0.4}, "structures": {"about": "Cartesian positions in Å, from r²SCAN+rVV10, of the guest and of 24 of the sheet's atoms about its way.", "cell": [[14.728, 0.0, 0.0], [-7.364, 12.755, 0.0], [0.0, 0.0, 14.0]], "empty": ["C -1.37 2.21 0.92", "C -1.26 3.55 0.54", "C 1.23 -2.29 -0.92", "C 2.45 -2.87 -0.54", "C 2.52 0.05 -0.02", "C 3.68 -0.70 -0.20", "C 1.30 2.16 0.02", "C 2.51 1.45 0.00", "C 1.24 3.54 0.20", "C -3.67 -0.69 0.25", "C -3.65 -2.11 0.00", "C -2.43 -2.83 -0.25", "C -2.55 0.05 0.67", "C -3.72 2.15 0.33", "C -2.54 1.46 0.68", "C 0.00 -4.30 -0.33", "C -1.23 -2.23 -0.67", "C -0.01 -2.93 -0.68", "H -1.23 -1.19 -0.97", "H -1.65 -0.47 0.97", "H -0.54 1.70 1.38", "H 0.41 1.59 -0.18", "H 1.58 -0.44 0.17", "H 1.20 -1.31 -1.38"], "landing_from_above": ["Y -0.11 0.06 0.06", "C -1.28 2.18 0.80", "C -1.22 3.55 0.40", "C 1.17 -2.31 -0.87", "C 2.44 -2.87 -0.60", "C 2.58 0.14 -0.88", "C 3.71 -0.68 -0.61", "C 1.32 2.22 -0.49", "C 2.53 1.50 -0.49", "C 1.24 3.55 -0.01", "C -3.69 -0.72 0.39", "C -3.68 -2.12 0.19", "C -2.46 -2.85 -0.01", "C -2.53 0.02 0.80", "C -3.68 2.13 0.35", "C -2.48 1.43 0.70", "C 0.00 -4.29 -0.06", "C -1.27 -2.25 -0.48", "C -0.04 -2.94 -0.49", "H -1.40 -1.38 -1.15", "H -1.85 -0.51 1.50", "H -0.48 1.86 1.49", "H 0.49 1.90 -1.14", "H 1.85 -0.14 -1.61", "H 1.05 -1.53 -1.61"], "top_of_the_path": ["Y -0.34 -0.16 0.01", "C -1.34 2.17 0.88", "C -1.24 3.55 0.50", "C 1.20 -2.26 -0.89", "C 2.45 -2.85 -0.52", "C 2.56 0.06 -0.06", "C 3.71 -0.69 -0.27", "C 1.32 2.18 -0.05", "C 2.52 1.46 -0.04", "C 1.25 3.55 0.22", "C -3.70 -0.71 0.26", "C -3.68 -2.12 0.03", "C -2.47 -2.85 -0.21", "C -2.58 0.01 0.77", "C -3.70 2.14 0.28", "C -2.53 1.44 0.70", "C 0.00 -4.27 -0.25", "C -1.29 -2.24 -0.72", "C -0.02 -2.91 -0.67", "H -1.45 -1.45 -1.49", "H -1.98 -0.52 1.54", "H -0.52 1.77 1.48", "H 0.44 1.82 -0.57", "H 1.77 -0.54 0.38", "H 1.24 -1.35 -1.49"]}, "run_times": ["relaxation with r²SCAN+rVV10 in our DFT code (2 atoms): 4 s on 8 vCPUs (AMD EPYC).", "starting structures, relaxed by the learned potential PET-MAD-S 1.6 (74 atoms): 132 s on 4 vCPUs (AMD EPYC).", "r²SCAN+rVV10 relaxations in our DFT code, with searches for lower electronic states, 16 runs (74 to 75 atoms): 105 to 377 s each on 16 vCPUs (AMD EPYC, Intel Xeon).", "a search for resting places and paths, by the learned potential PET-MAD-S 1.6 (75 atoms): 520 s on 8 vCPUs (AMD EPYC).", "r²SCAN+rVV10 climbing elastic band in our DFT code, with a search for lower electronic states at its top, 2 runs (75 atoms): 714 to 1,973 s each on 16 vCPUs (AMD EPYC, Intel Xeon).", "single points in our DFT code, with searches for lower electronic states, by r²SCAN+rVV10, rev-vdW-DF2, RPBE, 4 runs (1 to 75 atoms): 99 to 436 s each on 16 vCPUs (AMD EPYC, Intel Xeon).", "HSE06+rVV10 single point in our DFT code, started from r²SCAN+rVV10's, with searches for lower electronic states, 2 runs (75 atoms): 23 to 24 s each on one H100.", "single points in our DFT code, with searches for lower electronic states, by r²SCAN+rVV10 (74 atoms): 103 s on 16 vCPUs (AMD EPYC).", "HSE06+rVV10 single point in our DFT code, started from r²SCAN+rVV10's, with searches for lower electronic states, 2 runs (1 to 74 atoms): 21 to 47 s each on one H200.", "r²SCAN+rVV10 relaxation of the solid metal in our DFT code (2 atoms): 53 s on 8 vCPUs (AMD EPYC)."]}